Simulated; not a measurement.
{"formula": "La2Pd4Pt2Ge", "space_group": "I4/mmm", "property": "electric field gradients and quadrupole couplings", "method": {"name": "r²SCAN", "program": "our DFT code", "known_error": "These runs use's own PAW data, which differ from the ground state's."}, "notes": ["The gradients are for atoms at rest. Vzz is the tensor's principal value of largest size. A coupling is the size of eQVzz/h, for the isotope's tabulated quadrupole moment Q (Stone, IAEA, INDC(NDS)-0833, 2021).", "Spin–orbit coupling is left out, which can move the gradients at and beside Pt. In our tests it moved some heavy elements' by next to nothing, and Bi's in Bi₂Se₃ by over half.", "We haven't compared a gradient at Pt with measurement, so the known error doesn't cover it."], "caution": "Some of these results are doubtful; see the notes after them.", "values": {"sites": {"La": {"Vzz_1e21_V_per_m2": 5.04, "asymmetry": 0.0, "isotope": "139La", "quadrupole_coupling_size_MHz": 25.1, "highest_NQR_line_MHz": 5.38}, "Pd": {"Vzz_1e21_V_per_m2": -8.28, "asymmetry": 0.26, "isotope": "105Pd", "quadrupole_coupling_size_MHz": 132, "highest_NQR_line_MHz": 39.1}, "Pt": {"Vzz_1e21_V_per_m2": -18.7, "asymmetry": 0.0, "Vzz_axis": "along c (towards a neighbouring Ge)"}, "Ge": {"Vzz_1e21_V_per_m2": -2.52, "asymmetry": 0.0, "isotope": "73Ge", "quadrupole_coupling_size_MHz": 12.0, "highest_NQR_line_MHz": 1.99}}}, "structure": {"cell": {"a": 6.255, "c": 8.89}, "sites": [["La", "4d", 0, 0.5, 0.25], ["Pd", "8h", 0.2781, 0.2781, 0], ["Pt", "4e", 0, 0, 0.2723], ["Ge", "2a", 0, 0, 0]], "relaxed_in": "r²SCAN", "starting_structure": "a calculated one from the Alexandria database"}, "ground_state": {"method": "r²SCAN", "program": "our DFT code", "energy_above_hull_meV_per_atom": 38, "magnetic_order": "none"}, "notes_on_the_results": {"notes": ["By Löwdin's projections in our DFT code, Pt's d orbitals hold 9.08 electrons, and dxy + dx²−y² − (dxz + dyz)/2 − dz² is +0.12, with z along the axis of Vzz. These counts move charge from anions to cations, so they compare only between sites with like neighbours, and to about 0.03 electron. A positive imbalance makes Vzz more positive, but uneven p orbitals, which aren't counted, often outweigh it.", "The gradient at Pd and Pt is what is left of large parts that cancel. In our repeats of gradients over 0.3 × 10²¹ V/m² that passed our other checks, our DFT code's and VASP's sizes differed by over a quarter at 3 of 36 sites of Pd.", "At La, Pd and Ge, a coarser mesh of k-points may change the gradient by up to a quarter, or by 0.04 × 10²¹ V/m² where it is small."]}, "run_times": {"this_property": ["Our DFT code, r²SCAN single point with electric field gradients (9 atoms, 13×13×13 k-mesh): 2.0 min on 4 vCPUs (Intel Xeon).", "Our DFT code, r²SCAN single point with electric field gradients on a coarser k-mesh as a check (9 atoms, 10×10×10 k-mesh): 34 s on 4 vCPUs (Intel Xeon).", "Our DFT code, r²SCAN single point (9 atoms, 8×8×8 k-mesh): 25 s on 4 vCPUs (AMD EPYC).", "Together these used 12 vCPU-minutes."]}}